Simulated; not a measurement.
{"series": "On surfaces of AlF₃, a metal atom takes 2 OiPr in exchange for the surface's halide", "what_changes": "the face or the site", "about": "These values are gathered from the members' own records, and the series may have further members that aren't given here. A pair of members is compared in the methods that have both. The methods disagree on it if two put it in opposite orders, each by more than any stated margin, and it's otherwise too close to tell if one is within that margin. Signs are counted likewise. A percentage is null where the mean size is within the margin. Agreement between methods doesn't show that they're right.", "quantities": [{"quantity": "the energy to take up the last ligand from its acid, in eV", "methods_and_checks": ["A model of a step in thermal atomic layer etching. Materials and reagents are varied systematically, so this pair needn't be a known or workable etch. Each value is the energy of its equation's right side less the left, so a large positive one is a very unfavourable step. What isn't in square brackets is a gas. Each gas is the one written molecule, though some would condense or form dimers, as those of Al and Ga do strongly. Plane-wave PAW DFT, with no zero-point terms. Learned potentials proposed the structures, r²SCAN+rVV10 converged them, and any other method is a single point on those. RPBE has no dispersion term, so can put a state that dispersion binds, as it does a large adsorbed molecule, far too high. This sort missed our check against the temperatures at which chlorosilanes and TiCl₄ begin to etch fluoride powders, which tests only an order. Over 17 cases, the energy of an atom's whole removal from one flat face in r²SCAN+rVV10 put 28 of 38 like pairs (74%) in the measured order, where the mark was 75% and chance gives 50%. Those cases rest on seven slabs, and no other ligand or sort of surface was tested. With two or more ligands on the atom, one search alone can miss a far lower form. "], "members": [{"member": "α-AlF₃(01-12) at its fivefold site", "note": "[Al with 1 OiPr] + iPrOH → [Al with 2 OiPr] + HF. With 2 OiPr, 1 of the surface's own F has gone to a new site, and that state's energy includes this, on which the methods can differ much. OiPr is isopropoxide. By a learned potential, the surface with 2 OiPr on its Al atom and 2 F fewer is metastable by about 0.8 eV.", "r²SCAN+rVV10": 1.02, "HSE06-D3(BJ)": 1.0, "rev-vdW-DF2": 0.92, "RPBE": 1.5, "ωB97M-V": 0.91}, {"member": "α-AlF₃(01-12) at its sixfold site", "note": "[Al with 1 OiPr] + iPrOH → [Al with 2 OiPr] + HF. OiPr is isopropoxide. By a learned potential, the surface with 2 OiPr on its Al atom and 2 F fewer is metastable by about 0.2 eV.", "r²SCAN+rVV10": 0.44, "HSE06-D3(BJ)": 0.45, "rev-vdW-DF2": 0.45, "RPBE": 1.13, "ωB97M-V": 0.44}, {"member": "α-AlF₃(01-12) with one added AlF₃ unit", "note": "[Al with 1 OiPr] + iPrOH → [Al with 2 OiPr] + HF. OiPr is isopropoxide.", "r²SCAN+rVV10": -0.09, "HSE06-D3(BJ)": -0.1, "rev-vdW-DF2": -0.08, "RPBE": 0.67, "ωB97M-V": -0.18}], "agreement": {"margin": 0.03, "all methods but RPBE": {"on_each_member's_sign": {"agree": 3, "disagree": 0}, "on_each_pair's_order": {"agree": 3, "disagree": 0}}, "all methods": {"on_each_member's_sign": {"agree": 2, "disagree": 1}, "on_each_pair's_order": {"agree": 3, "disagree": 0}}, "HSE06-D3(BJ) against r²SCAN+rVV10": {"on_each_member's_sign": {"agree": 3, "disagree": 0}, "on_each_pair's_order": {"agree": 3, "disagree": 0}, "mean_difference": -0.00667, "mean_absolute_difference_as_percent_of_the_mean_size": 2.6, "mean_absolute_difference_in_changes_between_members_as_percent_of_their_mean_size": 2.7}, "rev-vdW-DF2 against r²SCAN+rVV10": {"on_each_member's_sign": {"agree": 3, "disagree": 0}, "on_each_pair's_order": {"agree": 3, "disagree": 0}, "mean_difference": -0.0267, "mean_absolute_difference_as_percent_of_the_mean_size": 7.7, "mean_absolute_difference_in_changes_between_members_as_percent_of_their_mean_size": 9.9}, "ωB97M-V against r²SCAN+rVV10": {"on_each_member's_sign": {"agree": 3, "disagree": 0}, "on_each_pair's_order": {"agree": 3, "disagree": 0}, "mean_difference": -0.0667, "mean_absolute_difference_as_percent_of_the_mean_size": 12.9, "mean_absolute_difference_in_changes_between_members_as_percent_of_their_mean_size": 9.9}, "RPBE against r²SCAN+rVV10": {"on_each_member's_sign": {"agree": 2, "disagree": 1}, "on_each_pair's_order": {"agree": 3, "disagree": 0}, "mean_difference": 0.643, "mean_absolute_difference_as_percent_of_the_mean_size": 124.5, "mean_absolute_difference_in_changes_between_members_as_percent_of_their_mean_size": 25.2}}}, {"quantity": "the energy for the atom to leave with its ligands, in eV", "methods_and_checks": ["A model of a step in thermal atomic layer etching. Materials and reagents are varied systematically, so this pair needn't be a known or workable etch. Each value is the energy of its equation's right side less the left, so a large positive one is a very unfavourable step. What isn't in square brackets is a gas. Each gas is the one written molecule, though some would condense or form dimers, as those of Al and Ga do strongly. Plane-wave PAW DFT, with no zero-point terms. Learned potentials proposed the structures, r²SCAN+rVV10 converged them, and any other method is a single point on those. RPBE has no dispersion term, so can put a state that dispersion binds, as it does a large adsorbed molecule, far too high. This sort missed our check against the temperatures at which chlorosilanes and TiCl₄ begin to etch fluoride powders, which tests only an order. Over 17 cases, the energy of an atom's whole removal from one flat face in r²SCAN+rVV10 put 28 of 38 like pairs (74%) in the measured order, where the mark was 75% and chance gives 50%. Those cases rest on seven slabs, and no other ligand or sort of surface was tested. With two or more ligands on the atom, one search alone can miss a far lower form. "], "members": [{"member": "α-AlF₃(01-12) at its fivefold site", "note": "[Al with 2 OiPr] → [vacancy] + AlF(OiPr)₂. With 2 OiPr, 1 of the surface's own F has gone to a new site, and that state's energy includes this, on which the methods can differ much. By a learned potential, the surface with 2 OiPr on its Al atom and 2 F fewer is metastable by about 0.8 eV. In r²SCAN+rVV10 the vacancy can heal by 0.7 eV.", "r²SCAN+rVV10": 5.72, "HSE06-D3(BJ)": 5.17, "rev-vdW-DF2": 4.8, "RPBE": 2.1, "ωB97M-V": 5.62}, {"member": "α-AlF₃(01-12) at its sixfold site", "note": "[Al with 2 OiPr] → [vacancy] + AlF(OiPr)₂. By a learned potential, the surface with 2 OiPr on its Al atom and 2 F fewer is metastable by about 0.2 eV. In r²SCAN+rVV10 the vacancy can heal by 0.8 eV.", "r²SCAN+rVV10": 6.37, "HSE06-D3(BJ)": 5.79, "rev-vdW-DF2": 5.32, "RPBE": 2.54, "ωB97M-V": 6.15}, {"member": "α-AlF₃(01-12) with one added AlF₃ unit", "note": "[Al with 2 OiPr] → [vacancy] + AlF(OiPr)₂.", "r²SCAN+rVV10": 4.71, "HSE06-D3(BJ)": 4.35, "rev-vdW-DF2": 3.99, "RPBE": 1.8, "ωB97M-V": 4.63}], "agreement": {"margin": 0.03, "all methods but RPBE": {"on_each_member's_sign": {"agree": 3, "disagree": 0}, "on_each_pair's_order": {"agree": 3, "disagree": 0}}, "all methods": {"on_each_member's_sign": {"agree": 3, "disagree": 0}, "on_each_pair's_order": {"agree": 3, "disagree": 0}}, "HSE06-D3(BJ) against r²SCAN+rVV10": {"on_each_member's_sign": {"agree": 3, "disagree": 0}, "on_each_pair's_order": {"agree": 3, "disagree": 0}, "mean_difference": -0.497, "mean_absolute_difference_as_percent_of_the_mean_size": 8.9, "mean_absolute_difference_in_changes_between_members_as_percent_of_their_mean_size": 13.3}, "rev-vdW-DF2 against r²SCAN+rVV10": {"on_each_member's_sign": {"agree": 3, "disagree": 0}, "on_each_pair's_order": {"agree": 3, "disagree": 0}, "mean_difference": -0.897, "mean_absolute_difference_as_percent_of_the_mean_size": 16.0, "mean_absolute_difference_in_changes_between_members_as_percent_of_their_mean_size": 19.9}, "ωB97M-V against r²SCAN+rVV10": {"on_each_member's_sign": {"agree": 3, "disagree": 0}, "on_each_pair's_order": {"agree": 3, "disagree": 0}, "mean_difference": -0.133, "mean_absolute_difference_as_percent_of_the_mean_size": 2.4, "mean_absolute_difference_in_changes_between_members_as_percent_of_their_mean_size": 8.4}, "RPBE against r²SCAN+rVV10": {"on_each_member's_sign": {"agree": 3, "disagree": 0}, "on_each_pair's_order": {"agree": 3, "disagree": 0}, "mean_difference": -3.45, "mean_absolute_difference_as_percent_of_the_mean_size": 61.7, "mean_absolute_difference_in_changes_between_members_as_percent_of_their_mean_size": 55.4}}}, {"quantity": "the energy of the whole removal from this site, in eV", "methods_and_checks": ["A model of a step in thermal atomic layer etching. Materials and reagents are varied systematically, so this pair needn't be a known or workable etch. Each value is the energy of its equation's right side less the left, so a large positive one is a very unfavourable step. What isn't in square brackets is a gas. Each gas is the one written molecule, though some would condense or form dimers, as those of Al and Ga do strongly. Plane-wave PAW DFT, with no zero-point terms. Learned potentials proposed the structures, r²SCAN+rVV10 converged them, and any other method is a single point on those. RPBE has no dispersion term, so can put a state that dispersion binds, as it does a large adsorbed molecule, far too high. This sort missed our check against the temperatures at which chlorosilanes and TiCl₄ begin to etch fluoride powders, which tests only an order. Over 17 cases, the energy of an atom's whole removal from one flat face in r²SCAN+rVV10 put 28 of 38 like pairs (74%) in the measured order, where the mark was 75% and chance gives 50%. Those cases rest on seven slabs, and no other ligand or sort of surface was tested. With two or more ligands on the atom, one search alone can miss a far lower form. "], "members": [{"member": "α-AlF₃(01-12) at its fivefold site", "note": "[surface] + 2 iPrOH → [vacancy] + AlF(OiPr)₂ + 2 HF. In r²SCAN+rVV10 the vacancy can heal by 0.7 eV.", "r²SCAN+rVV10": 6.65, "HSE06-D3(BJ)": 6.12, "rev-vdW-DF2": 5.68, "RPBE": 4.37, "ωB97M-V": 6.37}, {"member": "α-AlF₃(01-12) at its sixfold site", "note": "[surface] + 2 iPrOH → [vacancy] + AlF(OiPr)₂ + 2 HF. In r²SCAN+rVV10 the vacancy can heal by 0.8 eV.", "r²SCAN+rVV10": 6.72, "HSE06-D3(BJ)": 6.19, "rev-vdW-DF2": 5.74, "RPBE": 4.45, "ωB97M-V": 6.43}, {"member": "α-AlF₃(01-12) with one added AlF₃ unit", "note": "[surface] + 2 iPrOH → [vacancy] + AlF(OiPr)₂ + 2 HF.", "r²SCAN+rVV10": 4.47, "HSE06-D3(BJ)": 4.08, "rev-vdW-DF2": 3.77, "RPBE": 2.95, "ωB97M-V": 4.23}], "agreement": {"margin": 0.03, "all methods but RPBE": {"on_each_member's_sign": {"agree": 3, "disagree": 0}, "on_each_pair's_order": {"agree": 3, "disagree": 0}}, "all methods": {"on_each_member's_sign": {"agree": 3, "disagree": 0}, "on_each_pair's_order": {"agree": 3, "disagree": 0}}, "HSE06-D3(BJ) against r²SCAN+rVV10": {"on_each_member's_sign": {"agree": 3, "disagree": 0}, "on_each_pair's_order": {"agree": 3, "disagree": 0}, "mean_difference": -0.483, "mean_absolute_difference_as_percent_of_the_mean_size": 8.1, "mean_absolute_difference_in_changes_between_members_as_percent_of_their_mean_size": 6.2}, "rev-vdW-DF2 against r²SCAN+rVV10": {"on_each_member's_sign": {"agree": 3, "disagree": 0}, "on_each_pair's_order": {"agree": 3, "disagree": 0}, "mean_difference": -0.883, "mean_absolute_difference_as_percent_of_the_mean_size": 14.9, "mean_absolute_difference_in_changes_between_members_as_percent_of_their_mean_size": 12.4}, "ωB97M-V against r²SCAN+rVV10": {"on_each_member's_sign": {"agree": 3, "disagree": 0}, "on_each_pair's_order": {"agree": 3, "disagree": 0}, "mean_difference": -0.27, "mean_absolute_difference_as_percent_of_the_mean_size": 4.5, "mean_absolute_difference_in_changes_between_members_as_percent_of_their_mean_size": 2.2}, "RPBE against r²SCAN+rVV10": {"on_each_member's_sign": {"agree": 3, "disagree": 0}, "on_each_pair's_order": {"agree": 3, "disagree": 0}, "mean_difference": -2.02, "mean_absolute_difference_as_percent_of_the_mean_size": 34.0, "mean_absolute_difference_in_changes_between_members_as_percent_of_their_mean_size": 33.8}}}]}